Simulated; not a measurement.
{"material": "amorphous LuScO₃ on GaN", "family": "amorphous insulators on GaN and silicon carbide", "design": {"channel": "GaN", "host": "Lu", "guest": "Sc", "share": 0.5, "nitrogen": 0}, "what": "one periodic stack of amorphous LuScO₃ and GaN(0001), with two interfaces", "formula": "Ga120Lu22Sc22H18N120O75", "method": "Quenched from the melt with the learned potential PET-MAD, and partly relaxed in r²SCAN with the channel's inner planes held. The barriers use this stack's line-up, HSE06 edges for the channel, and dielectric-dependent PBE0 edges for the vibrating glass. The channel is two mirrored halves, whose backs are capped with hydrogen and face each other across a gap.", "check_against_measurements": {"summary": "Barriers for holes were compared with 18 photoemission values from three groups, mostly of simple oxides on GaN. A change of insulator within one group's values was 0.63 eV off, against 1.03 eV for predicting no change, but among the metal oxides alone it was hardly better than predicting no change. Barriers for electrons failed the same check (1.6 eV off, no better than no change), and oxynitrides, the interface's own dipole and the other properties are unchecked.", "properties": {"barrier for holes": {"bar": "missed, with an error in a change of 0.63 eV, where 0.5 was allowed and predicting no change gives 1.03", "least_change_taken_as_resolved": "0.65 eV"}}, "failed": {"barrier for electrons": "an error in a change of 1.63 eV, against a bar of 0.50 and 1.60 for predicting no change"}}, "caveats": ["The hybrid's gaps of these glasses can miss those of real films by about 2 eV either way. Silica's is 9.9 eV against a measured 8.9 (Afanas'ev and Stesmans, 2000), and MgO's barriers on GaN are 2.3 eV for holes and 0.1 for electrons, against a measured 1.2 and 2.8 (Supardan and colleagues, 2019)."], "caution": "Some of these results are doubtful; see the notes after them.", "quench_ps": 13.8, "barriers_ev": {"electrons": 2.356, "holes": 0.301}, "r2scan_gap_at_one_k_point_ev": 1.621, "largest_force_left_ev_angstrom": 0.031, "structure_from_learned_potential": {"lattice_angstrom": [[9.567, 5.524, 0.0], [-9.567, 5.524, 0.0], [0.0, 0.0, 47.707]], "sites_fractional": [["Ga", 0.9983, 0.503, 0.5882], ["Ga", 0.1659, 0.8385, 0.5884], ["Ga", 0.9988, 0.0034, 0.5897], ["Ga", 0.1632, 0.3386, 0.5876], ["Ga", 0.3324, 0.6693, 0.5881], ["Ga", 0.3287, 0.1661, 0.5875], ["Ga", 0.4981, 0.5038, 0.5865], ["Ga", 0.6667, 0.8369, 0.5887], ["Ga", 0.4976, 0.0001, 0.5876], ["Ga", 0.6672, 0.3371, 0.5871], ["Ga", 0.8321, 0.6704, 0.5872], ["Ga", 0.8318, 0.1716, 0.5883], ["N", 0.1656, 0.6703, 0.5753], ["N", 0.3313, 0.0019, 0.5742], ["N", 0.1635, 0.1699, 0.5751], ["N", 0.3318, 0.5036, 0.574], ["N", 0.4998, 0.8347, 0.5747], ["N", 0.4975, 0.3344, 0.5749], ["N", 0.6657, 0.6706, 0.5743], ["N", 0.833, 0.0039, 0.5755], ["N", 0.6644, 0.1682, 0.5747], ["N", 0.8331, 0.5029, 0.5741], ["N", 0.9995, 0.8383, 0.575], ["N", 0.9968, 0.3368, 0.5744], ["Ga", 0.1666, 0.6672, 0.534], ["Ga", 0.333, 1.0, 0.5335], ["Ga", 0.1659, 0.1668, 0.5339], ["Ga", 0.333, 0.5006, 0.5334], ["Ga", 0.5002, 0.8333, 0.5338], ["Ga", 0.4996, 0.3332, 0.5336], ["Ga", 0.6668, 0.6676, 0.5335], ["Ga", 0.8336, 0.0004, 0.5342], ["Ga", 0.6665, 0.1666, 0.5337], ["Ga", 0.8337, 0.5004, 0.5334], ["Ga", 0.0003, 0.8344, 0.5339], ["Ga", 0.9995, 0.3337, 0.5336], ["N", 0.0, 0.5, 0.5203], ["N", 0.1667, 0.8333, 0.5203], ["N", 0.0, 0.0, 0.5203], ["N", 0.1667, 0.3333, 0.5203], ["N", 0.3333, 0.6667, 0.5203], ["N", 0.3333, 0.1667, 0.5203], ["N", 0.5, 0.5, 0.5203], ["N", 0.6667, 0.8333, 0.5203], ["N", 0.5, 0.0, 0.5203], ["N", 0.6667, 0.3333, 0.5203], ["N", 0.8333, 0.6667, 0.5203], ["N", 0.8333, 0.1667, 0.5203], ["Ga", 0.0, 0.5, 0.4792], ["Ga", 0.1667, 0.8333, 0.4792], ["Ga", 0.0, 0.0, 0.4792], ["Ga", 0.1667, 0.3333, 0.4792], ["Ga", 0.3333, 0.6667, 0.4792], ["Ga", 0.3333, 0.1667, 0.4792], ["Ga", 0.5, 0.5, 0.4792], ["Ga", 0.6667, 0.8333, 0.4792], ["Ga", 0.5, 0.0, 0.4792], ["Ga", 0.6667, 0.3333, 0.4792], ["Ga", 0.8333, 0.6667, 0.4792], ["Ga", 0.8333, 0.1667, 0.4792], ["N", 0.1667, 0.6667, 0.4658], ["N", 0.3333, 1.0, 0.4658], ["N", 0.1667, 0.1667, 0.4658], ["N", 0.3333, 0.5, 0.4658], ["N", 0.5, 0.8333, 0.4658], ["N", 0.5, 0.3333, 0.4658], ["N", 0.6667, 0.6667, 0.4658], ["N", 0.8333, 1.0, 0.4658], ["N", 0.6667, 0.1667, 0.4658], ["N", 0.8333, 0.5, 0.4658], ["N", 0.0, 0.8333, 0.4658], ["N", 1.0, 0.3333, 0.4658], ["Ga", 0.1667, 0.6667, 0.4248], ["Ga", 0.3333, 1.0, 0.4248], ["Ga", 0.1667, 0.1667, 0.4248], ["Ga", 0.3333, 0.5, 0.4248], ["Ga", 0.5, 0.8333, 0.4248], ["Ga", 0.5, 0.3333, 0.4248], ["Ga", 0.6667, 0.6667, 0.4248], ["Ga", 0.8333, 1.0, 0.4248], ["Ga", 0.6667, 0.1667, 0.4248], ["Ga", 0.8333, 0.5, 0.4248], ["Ga", 0.0, 0.8333, 0.4248], ["Ga", 1.0, 0.3333, 0.4248], ["N", 0.0, 0.5, 0.4114], ["N", 0.1667, 0.8333, 0.4114], ["N", 0.0, 0.0, 0.4114], ["N", 0.1667, 0.3333, 0.4114], ["N", 0.3333, 0.6667, 0.4114], ["N", 0.3333, 0.1667, 0.4114], ["N", 0.5, 0.5, 0.4114], ["N", 0.6667, 0.8333, 0.4114], ["N", 0.5, 0.0, 0.4114], ["N", 0.6667, 0.3333, 0.4114], ["N", 0.8333, 0.6667, 0.4114], ["N", 0.8333, 0.1667, 0.4114], ["Ga", 0.0, 0.5, 0.3704], ["Ga", 0.1667, 0.8333, 0.3704], ["Ga", 0.0, 0.0, 0.3704], ["Ga", 0.1667, 0.3333, 0.3704], ["Ga", 0.3333, 0.6667, 0.3704], ["Ga", 0.3333, 0.1667, 0.3704], ["Ga", 0.5, 0.5, 0.3704], ["Ga", 0.6667, 0.8333, 0.3704], ["Ga", 0.5, 0.0, 0.3704], ["Ga", 0.6667, 0.3333, 0.3704], ["Ga", 0.8333, 0.6667, 0.3704], ["Ga", 0.8333, 0.1667, 0.3704], ["N", 0.1667, 0.6667, 0.3569], ["N", 0.3333, 1.0, 0.3569], ["N", 0.1667, 0.1667, 0.3569], ["N", 0.3333, 0.5, 0.3569], ["N", 0.5, 0.8333, 0.3569], ["N", 0.5, 0.3333, 0.3569], ["N", 0.6667, 0.6667, 0.3569], ["N", 0.8333, 1.0, 0.3569], ["N", 0.6667, 0.1667, 0.3569], ["N", 0.8333, 0.5, 0.3569], ["N", 0.0, 0.8333, 0.3569], ["N", 1.0, 0.3333, 0.3569], ["H", 0.3333, 1.0, 0.3356], ["H", 0.1667, 0.1667, 0.3356], ["H", 0.3333, 0.5, 0.3356], ["H", 0.5, 0.8333, 0.3356], ["H", 0.6667, 0.6667, 0.3356], ["H", 0.6667, 0.1667, 0.3356], ["H", 0.8333, 0.5, 0.3356], ["H", 0.0, 0.8333, 0.3356], ["H", 1.0, 0.3333, 0.3356], ["Ga", 0.0021, 0.4994, 0.9986], ["Ga", 0.1608, 0.8315, 0.9986], ["Ga", 0.0021, 0.0053, 0.0009], ["Ga", 0.1653, 0.3317, 0.0021], ["Ga", 0.3328, 0.6673, 0.0006], ["Ga", 0.3276, 0.1604, 0.9957], ["Ga", 0.4979, 0.4979, 0.0072], ["Ga", 0.6678, 0.833, 0.0008], ["Ga", 0.4949, 0.9953, 0.002], ["Ga", 0.6633, 0.3273, 0.9973], ["Ga", 0.8327, 0.6672, 0.9988], ["Ga", 0.8323, 0.1655, 0.0077], ["N", 0.1647, 0.6661, 0.0131], ["N", 0.3289, 0.999, 0.0129], ["N", 0.1708, 0.1677, 0.014], ["N", 0.3327, 0.5004, 0.0148], ["N", 0.501, 0.8316, 0.0142], ["N", 0.4972, 0.328, 0.0114], ["N", 0.6661, 0.6651, 0.0138], ["N", 0.8317, 0.9987, 0.0149], ["N", 0.664, 0.1656, 0.0137], ["N", 0.8305, 0.4965, 0.0113], ["N", 0.9945, 0.8334, 0.0135], ["N", 0.9982, 0.3335, 0.0146], ["Ga", 0.1663, 0.6672, 0.0541], ["Ga", 0.3313, 0.9997, 0.0539], ["Ga", 0.168, 0.1664, 0.0545], ["Ga", 0.3323, 0.5007, 0.0558], ["Ga", 0.5001, 0.8328, 0.0548], ["Ga", 0.4991, 0.3299, 0.0543], ["Ga", 0.6687, 0.6679, 0.0553], ["Ga", 0.8336, 0.9985, 0.0558], ["Ga", 0.6649, 0.1668, 0.0553], ["Ga", 0.8332, 0.4997, 0.0533], ["Ga", 0.9997, 0.8331, 0.0542], ["Ga", 0.0012, 0.3354, 0.0556], ["N", 0.0, 0.5, 0.0679], ["N", 0.1667, 0.8333, 0.0679], ["N", 0.0, 0.0, 0.0679], ["N", 0.1667, 0.3333, 0.0679], ["N", 0.3333, 0.6667, 0.0679], ["N", 0.3333, 0.1667, 0.0679], ["N", 0.5, 0.5, 0.0679], ["N", 0.6667, 0.8333, 0.0679], ["N", 0.5, 0.0, 0.0679], ["N", 0.6667, 0.3333, 0.0679], ["N", 0.8333, 0.6667, 0.0679], ["N", 0.8333, 0.1667, 0.0679], ["Ga", 0.0, 0.5, 0.1089], ["Ga", 0.1667, 0.8333, 0.1089], ["Ga", 0.0, 0.0, 0.1089], ["Ga", 0.1667, 0.3333, 0.1089], ["Ga", 0.3333, 0.6667, 0.1089], ["Ga", 0.3333, 0.1667, 0.1089], ["Ga", 0.5, 0.5, 0.1089], ["Ga", 0.6667, 0.8333, 0.1089], ["Ga", 0.5, 0.0, 0.1089], ["Ga", 0.6667, 0.3333, 0.1089], ["Ga", 0.8333, 0.6667, 0.1089], ["Ga", 0.8333, 0.1667, 0.1089], ["N", 0.1667, 0.6667, 0.1223], ["N", 0.3333, 1.0, 0.1223], ["N", 0.1667, 0.1667, 0.1223], ["N", 0.3333, 0.5, 0.1223], ["N", 0.5, 0.8333, 0.1223], ["N", 0.5, 0.3333, 0.1223], ["N", 0.6667, 0.6667, 0.1223], ["N", 0.8333, 1.0, 0.1223], ["N", 0.6667, 0.1667, 0.1223], ["N", 0.8333, 0.5, 0.1223], ["N", 0.0, 0.8333, 0.1223], ["N", 1.0, 0.3333, 0.1223], ["Ga", 0.1667, 0.6667, 0.1633], ["Ga", 0.3333, 1.0, 0.1633], ["Ga", 0.1667, 0.1667, 0.1633], ["Ga", 0.3333, 0.5, 0.1633], ["Ga", 0.5, 0.8333, 0.1633], ["Ga", 0.5, 0.3333, 0.1633], ["Ga", 0.6667, 0.6667, 0.1633], ["Ga", 0.8333, 1.0, 0.1633], ["Ga", 0.6667, 0.1667, 0.1633], ["Ga", 0.8333, 0.5, 0.1633], ["Ga", 0.0, 0.8333, 0.1633], ["Ga", 1.0, 0.3333, 0.1633], ["N", 0.0, 0.5, 0.1767], ["N", 0.1667, 0.8333, 0.1767], ["N", 0.0, 0.0, 0.1767], ["N", 0.1667, 0.3333, 0.1767], ["N", 0.3333, 0.6667, 0.1767], ["N", 0.3333, 0.1667, 0.1767], ["N", 0.5, 0.5, 0.1767], ["N", 0.6667, 0.8333, 0.1767], ["N", 0.5, 0.0, 0.1767], ["N", 0.6667, 0.3333, 0.1767], ["N", 0.8333, 0.6667, 0.1767], ["N", 0.8333, 0.1667, 0.1767], ["Ga", 0.0, 0.5, 0.2178], ["Ga", 0.1667, 0.8333, 0.2178], ["Ga", 0.0, 0.0, 0.2178], ["Ga", 0.1667, 0.3333, 0.2178], ["Ga", 0.3333, 0.6667, 0.2178], ["Ga", 0.3333, 0.1667, 0.2178], ["Ga", 0.5, 0.5, 0.2178], ["Ga", 0.6667, 0.8333, 0.2178], ["Ga", 0.5, 0.0, 0.2178], ["Ga", 0.6667, 0.3333, 0.2178], ["Ga", 0.8333, 0.6667, 0.2178], ["Ga", 0.8333, 0.1667, 0.2178], ["N", 0.1667, 0.6667, 0.2312], ["N", 0.3333, 1.0, 0.2312], ["N", 0.1667, 0.1667, 0.2312], ["N", 0.3333, 0.5, 0.2312], ["N", 0.5, 0.8333, 0.2312], ["N", 0.5, 0.3333, 0.2312], ["N", 0.6667, 0.6667, 0.2312], ["N", 0.8333, 1.0, 0.2312], ["N", 0.6667, 0.1667, 0.2312], ["N", 0.8333, 0.5, 0.2312], ["N", 0.0, 0.8333, 0.2312], ["N", 1.0, 0.3333, 0.2312], ["H", 0.3333, 1.0, 0.2526], ["H", 0.1667, 0.1667, 0.2526], ["H", 0.3333, 0.5, 0.2526], ["H", 0.5, 0.8333, 0.2526], ["H", 0.6667, 0.6667, 0.2526], ["H", 0.6667, 0.1667, 0.2526], ["H", 0.8333, 0.5, 0.2526], ["H", 0.0, 0.8333, 0.2526], ["H", 1.0, 0.3333, 0.2526], ["O", 0.4765, 0.9928, 0.6257], ["Sc", 0.5129, 0.686, 0.6499], ["O", 0.8547, 0.07, 0.688], ["Lu", 0.5012, 0.1667, 0.6493], ["O", 0.5151, 0.8864, 0.8628], ["O", 0.6392, 0.04, 0.9159], ["Sc", 0.1444, 0.9993, 0.6548], ["Lu", 0.8314, 0.494, 0.9417], ["O", 0.6253, 0.6312, 0.6765], ["Lu", 0.813, 0.6802, 0.7002], ["Sc", 0.8317, 0.0186, 0.6467], ["O", 0.6876, 0.8361, 0.9626], ["Lu", 0.8701, 0.8635, 0.9394], ["Lu", 0.0529, 0.236, 0.7006], ["O", 0.0037, 0.4877, 0.96], ["O", 0.7983, 0.4739, 0.8989], ["O", 0.1567, 0.6128, 0.907], ["Lu", 0.5249, 0.8346, 0.9399], ["Sc", 0.3373, 0.7811, 0.8852], ["Sc", 0.371, 0.5027, 0.8879], ["O", 0.3154, 0.1589, 0.6267], ["O", 0.3744, 0.5103, 0.7322], ["O", 0.4742, 0.8079, 0.6757], ["Lu", 0.5559, 0.6029, 0.763], ["O", 0.5768, 0.7046, 0.806], ["Lu", 0.9623, 0.1144, 0.8277], ["O", 0.7985, 0.9017, 0.9012], ["O", 0.5019, 0.9672, 0.8013], ["O", 0.3364, 0.6761, 0.6274], ["Sc", 0.1715, 0.2017, 0.9396], ["O", 0.6715, 0.343, 0.6263], ["Sc", 0.8254, 0.3062, 0.8311], ["O", 0.1156, 0.0783, 0.8479], ["Lu", 0.2091, 0.5313, 0.7621], ["O", 0.4325, 0.685, 0.9077], ["O", 0.1649, 0.6813, 0.672], ["O", 0.4914, 0.3383, 0.6717], ["O", 0.1753, 0.1719, 0.6777], ["O", 0.263, 0.6944, 0.7319], ["O", 0.0108, 0.8247, 0.6782], ["O", 0.1719, 0.3678, 0.6255], ["O", 0.3243, 0.0001, 0.6748], ["O", 0.2218, 0.3741, 0.9137], ["O", 0.0042, 0.7787, 0.9005], ["Sc", 0.6585, 0.4283, 0.8669], ["Sc", 0.7908, 0.7341, 0.8151], ["Lu", 0.0784, 0.6449, 0.8124], ["O", 0.0119, 0.798, 0.8147], ["Sc", 0.1769, 0.913, 0.9259], ["O", 0.2004, 0.7386, 0.8534], ["Sc", 0.7049, 0.9934, 0.8791], ["O", 0.5567, 0.7698, 0.7402], ["Lu", 0.811, 0.4942, 0.7554], ["O", 0.091, 0.0327, 0.914], ["O", 0.6914, 0.5802, 0.8413], ["O", 0.1654, 0.3469, 0.9649], ["O", 0.365, 0.5782, 0.8503], ["O", 0.9689, 0.2876, 0.8089], ["O", 0.0667, 0.0898, 0.7911], ["O", 0.9429, 0.6672, 0.7304], ["Lu", 0.0118, 0.6125, 0.8799], ["Sc", 0.4737, 0.4384, 0.7065], ["O", 0.8329, 0.1597, 0.8568], ["O", 0.1256, 0.8277, 0.9617], ["Sc", 0.4064, 0.6807, 0.71], ["O", 0.7481, 0.0639, 0.7534], ["O", 0.7304, 0.2945, 0.7909], ["O", 0.3426, 0.1589, 0.797], ["O", 0.8286, 0.9025, 0.8411], ["Lu", 0.4418, 0.7753, 0.8241], ["O", 0.0084, 0.3651, 0.6759], ["Sc", 0.1888, 0.5124, 0.9391], ["O", 0.3439, 0.6653, 0.9626], ["Sc", 0.1659, 0.5112, 0.6523], ["O", 0.8289, 0.6582, 0.6255], ["O", 0.6721, 0.2027, 0.674], ["O", 0.3627, 0.4404, 0.7868], ["Sc", 0.6632, 0.5065, 0.6476], ["O", 0.6492, 0.5333, 0.729], ["O", 0.6722, 0.8456, 0.628], ["Lu", 0.1391, 0.7767, 0.7131], ["O", 0.6604, 0.3065, 0.9583], ["O", 0.8323, 0.1783, 0.6274], ["O", 0.499, 0.5109, 0.6257], ["O", 0.9259, 0.5026, 0.8421], ["O", 0.814, 0.3264, 0.7316], ["Sc", 0.53, 0.1132, 0.9334], ["O", 0.4952, 0.9871, 0.964], ["Lu", 0.9711, 0.9236, 0.8761], ["Sc", 0.9943, 0.6753, 0.6486], ["O", 0.2719, 0.6718, 0.7961], ["O", 0.0927, 0.3015, 0.7454], ["O", 0.3157, 0.155, 0.9567], ["O", 0.3324, 0.5073, 0.6753], ["O", 0.6234, 0.2616, 0.8453], ["Lu", 0.3142, 0.3319, 0.6482], ["O", 0.1605, 0.8441, 0.6277], ["O", 0.9978, 0.0408, 0.9638], ["O", 0.816, 0.6604, 0.96], ["O", 0.7343, 0.6027, 0.7823], ["O", 0.2074, 0.9663, 0.7335], ["Lu", 0.5299, 0.1655, 0.807], ["O", 0.4704, 0.4115, 0.8713], ["O", 0.998, 0.5068, 0.6277], ["O", 0.3585, 0.9414, 0.9117], ["O", 0.9944, 0.0088, 0.6291], ["O", 0.007, 0.5136, 0.774], ["O", 0.3871, 0.2697, 0.7319], ["Lu", 0.7141, 0.1337, 0.7116], ["Sc", 0.1555, 0.0088, 0.8127], ["Lu", 0.5387, 0.9297, 0.7594], ["O", 0.5068, 0.0424, 0.7282], ["Lu", 0.8936, 0.2661, 0.7671], ["O", 0.8255, 0.5308, 0.6727], ["Sc", 0.839, 0.3372, 0.6531], ["Lu", 0.2488, 0.2435, 0.7661], ["Sc", 0.3384, 0.8405, 0.6517], ["Sc", 0.3688, 0.0968, 0.7148], ["Lu", 0.4699, 0.4997, 0.8275]]}, "structure_after_r2scan": {"lattice_angstrom": [[9.567, 5.524, 0.0], [-9.567, 5.524, 0.0], [0.0, 0.0, 47.707]], "sites_fractional": [["Ga", 0.9997, 0.5002, 0.5882], ["Ga", 0.1681, 0.8365, 0.5888], ["Ga", 0.0022, 0.0014, 0.5896], ["Ga", 0.1656, 0.3362, 0.5872], ["Ga", 0.3348, 0.6674, 0.588], ["Ga", 0.3311, 0.1637, 0.5879], ["Ga", 0.5003, 0.5018, 0.5864], ["Ga", 0.6687, 0.8351, 0.5883], ["Ga", 0.4991, 0.9976, 0.5877], ["Ga", 0.6692, 0.3344, 0.5874], ["Ga", 0.8342, 0.6681, 0.5872], ["Ga", 0.834, 0.1699, 0.5886], ["N", 0.1674, 0.6684, 0.5753], ["N", 0.3331, 0.9997, 0.5742], ["N", 0.1662, 0.1679, 0.575], ["N", 0.3341, 0.5021, 0.5738], ["N", 0.5018, 0.833, 0.5745], ["N", 0.4997, 0.3325, 0.5749], ["N", 0.6679, 0.669, 0.5742], ["N", 0.8359, 0.0026, 0.5755], ["N", 0.6661, 0.1659, 0.5747], ["N", 0.8346, 0.5006, 0.574], ["N", 0.0017, 0.8362, 0.5749], ["N", 0.9988, 0.3348, 0.5743], ["Ga", 0.1668, 0.6671, 0.5342], ["Ga", 0.3331, 0.9998, 0.5337], ["Ga", 0.1663, 0.1665, 0.5341], ["Ga", 0.3333, 0.5005, 0.5334], ["Ga", 0.5003, 0.8332, 0.5338], ["Ga", 0.4998, 0.3329, 0.5338], ["Ga", 0.6671, 0.6674, 0.5336], ["Ga", 0.8341, 0.0005, 0.5344], ["Ga", 0.6667, 0.1664, 0.5339], ["Ga", 0.8338, 0.5, 0.5336], ["Ga", 0.0006, 0.8342, 0.5341], ["Ga", 0.9996, 0.3336, 0.5337], ["N", 0.0, 0.5, 0.5203], ["N", 0.1667, 0.8333, 0.5203], ["N", 0.0, 0.0, 0.5203], ["N", 0.1667, 0.3333, 0.5203], ["N", 0.3333, 0.6667, 0.5203], ["N", 0.3333, 0.1667, 0.5203], ["N", 0.5, 0.5, 0.5203], ["N", 0.6667, 0.8333, 0.5203], ["N", 0.5, 0.0, 0.5203], ["N", 0.6667, 0.3333, 0.5203], ["N", 0.8333, 0.6667, 0.5203], ["N", 0.8333, 0.1667, 0.5203], ["Ga", 0.0, 0.5, 0.4792], ["Ga", 0.1667, 0.8333, 0.4792], ["Ga", 0.0, 0.0, 0.4792], ["Ga", 0.1667, 0.3333, 0.4792], ["Ga", 0.3333, 0.6667, 0.4792], ["Ga", 0.3333, 0.1667, 0.4792], ["Ga", 0.5, 0.5, 0.4792], ["Ga", 0.6667, 0.8333, 0.4792], ["Ga", 0.5, 0.0, 0.4792], ["Ga", 0.6667, 0.3333, 0.4792], ["Ga", 0.8333, 0.6667, 0.4792], ["Ga", 0.8333, 0.1667, 0.4792], ["N", 0.1667, 0.6667, 0.4658], ["N", 0.3333, 1.0, 0.4658], ["N", 0.1667, 0.1667, 0.4658], ["N", 0.3333, 0.5, 0.4658], ["N", 0.5, 0.8333, 0.4658], ["N", 0.5, 0.3333, 0.4658], ["N", 0.6667, 0.6667, 0.4658], ["N", 0.8333, 1.0, 0.4658], ["N", 0.6667, 0.1667, 0.4658], ["N", 0.8333, 0.5, 0.4658], ["N", 0.0, 0.8333, 0.4658], ["N", 1.0, 0.3333, 0.4658], ["Ga", 0.1667, 0.6667, 0.4248], ["Ga", 0.3333, 1.0, 0.4248], ["Ga", 0.1667, 0.1667, 0.4248], ["Ga", 0.3333, 0.5, 0.4248], ["Ga", 0.5, 0.8333, 0.4248], ["Ga", 0.5, 0.3333, 0.4248], ["Ga", 0.6667, 0.6667, 0.4248], ["Ga", 0.8333, 1.0, 0.4248], ["Ga", 0.6667, 0.1667, 0.4248], ["Ga", 0.8333, 0.5, 0.4248], ["Ga", 0.0, 0.8333, 0.4248], ["Ga", 1.0, 0.3333, 0.4248], ["N", 0.0, 0.5, 0.4114], ["N", 0.1667, 0.8333, 0.4114], ["N", 0.0, 0.0, 0.4114], ["N", 0.1667, 0.3333, 0.4114], ["N", 0.3333, 0.6667, 0.4114], ["N", 0.3333, 0.1667, 0.4114], ["N", 0.5, 0.5, 0.4114], ["N", 0.6667, 0.8333, 0.4114], ["N", 0.5, 0.0, 0.4114], ["N", 0.6667, 0.3333, 0.4114], ["N", 0.8333, 0.6667, 0.4114], ["N", 0.8333, 0.1667, 0.4114], ["Ga", 0.0, 0.5, 0.3704], ["Ga", 0.1667, 0.8333, 0.3704], ["Ga", 0.0, 0.0, 0.3704], ["Ga", 0.1667, 0.3333, 0.3704], ["Ga", 0.3333, 0.6667, 0.3704], ["Ga", 0.3333, 0.1667, 0.3704], ["Ga", 0.5, 0.5, 0.3704], ["Ga", 0.6667, 0.8333, 0.3704], ["Ga", 0.5, 0.0, 0.3704], ["Ga", 0.6667, 0.3333, 0.3704], ["Ga", 0.8333, 0.6667, 0.3704], ["Ga", 0.8333, 0.1667, 0.3704], ["N", 0.1667, 0.6667, 0.3569], ["N", 0.3333, 1.0, 0.3569], ["N", 0.1667, 0.1667, 0.3569], ["N", 0.3333, 0.5, 0.3569], ["N", 0.5, 0.8333, 0.3569], ["N", 0.5, 0.3333, 0.3569], ["N", 0.6667, 0.6667, 0.3569], ["N", 0.8333, 1.0, 0.3569], ["N", 0.6667, 0.1667, 0.3569], ["N", 0.8333, 0.5, 0.3569], ["N", 0.0, 0.8333, 0.3569], ["N", 1.0, 0.3333, 0.3569], ["H", 0.3333, 1.0, 0.3356], ["H", 0.1667, 0.1667, 0.3356], ["H", 0.3333, 0.5, 0.3356], ["H", 0.5, 0.8333, 0.3356], ["H", 0.6667, 0.6667, 0.3356], ["H", 0.6667, 0.1667, 0.3356], ["H", 0.8333, 0.5, 0.3356], ["H", 0.0, 0.8333, 0.3356], ["H", 1.0, 0.3333, 0.3356], ["Ga", 0.0052, 0.4991, 0.998], ["Ga", 0.1611, 0.832, 0.9982], ["Ga", 0.0036, 0.0071, 0.0009], ["Ga", 0.1685, 0.3323, 0.0005], ["Ga", 0.3339, 0.6679, 0.0005], ["Ga", 0.3315, 0.1631, 0.996], ["Ga", 0.4984, 0.4983, 0.0065], ["Ga", 0.6677, 0.8326, 0.0007], ["Ga", 0.4952, 0.9939, 0.0018], ["Ga", 0.6652, 0.3281, 0.9969], ["Ga", 0.8337, 0.6655, 0.998], ["Ga", 0.8336, 0.1654, 0.0066], ["N", 0.1658, 0.6669, 0.013], ["N", 0.3297, 0.999, 0.0128], ["N", 0.1728, 0.1688, 0.0139], ["N", 0.3335, 0.5008, 0.0148], ["N", 0.5019, 0.8313, 0.0146], ["N", 0.5003, 0.33, 0.0119], ["N", 0.6676, 0.6647, 0.0136], ["N", 0.8323, 0.9989, 0.0149], ["N", 0.665, 0.1651, 0.0134], ["N", 0.8334, 0.4966, 0.0113], ["N", 0.9946, 0.8337, 0.0132], ["N", 0.0009, 0.3325, 0.0139], ["Ga", 0.1662, 0.6673, 0.0538], ["Ga", 0.3312, 0.9997, 0.0536], ["Ga", 0.1683, 0.1669, 0.0542], ["Ga", 0.3322, 0.5005, 0.0554], ["Ga", 0.5001, 0.8328, 0.0548], ["Ga", 0.4994, 0.3303, 0.054], ["Ga", 0.6688, 0.6678, 0.0548], ["Ga", 0.8336, 0.9988, 0.0555], ["Ga", 0.6652, 0.1668, 0.0549], ["Ga", 0.8336, 0.4998, 0.0529], ["Ga", 0.9995, 0.8331, 0.0538], ["Ga", 0.0016, 0.3352, 0.055], ["N", 0.0, 0.5, 0.0679], ["N", 0.1667, 0.8333, 0.0679], ["N", 0.0, 0.0, 0.0679], ["N", 0.1667, 0.3333, 0.0679], ["N", 0.3333, 0.6667, 0.0679], ["N", 0.3333, 0.1667, 0.0679], ["N", 0.5, 0.5, 0.0679], ["N", 0.6667, 0.8333, 0.0679], ["N", 0.5, 0.0, 0.0679], ["N", 0.6667, 0.3333, 0.0679], ["N", 0.8333, 0.6667, 0.0679], ["N", 0.8333, 0.1667, 0.0679], ["Ga", 0.0, 0.5, 0.1089], ["Ga", 0.1667, 0.8333, 0.1089], ["Ga", 0.0, 0.0, 0.1089], ["Ga", 0.1667, 0.3333, 0.1089], ["Ga", 0.3333, 0.6667, 0.1089], ["Ga", 0.3333, 0.1667, 0.1089], ["Ga", 0.5, 0.5, 0.1089], ["Ga", 0.6667, 0.8333, 0.1089], ["Ga", 0.5, 0.0, 0.1089], ["Ga", 0.6667, 0.3333, 0.1089], ["Ga", 0.8333, 0.6667, 0.1089], ["Ga", 0.8333, 0.1667, 0.1089], ["N", 0.1667, 0.6667, 0.1223], ["N", 0.3333, 1.0, 0.1223], ["N", 0.1667, 0.1667, 0.1223], ["N", 0.3333, 0.5, 0.1223], ["N", 0.5, 0.8333, 0.1223], ["N", 0.5, 0.3333, 0.1223], ["N", 0.6667, 0.6667, 0.1223], ["N", 0.8333, 1.0, 0.1223], ["N", 0.6667, 0.1667, 0.1223], ["N", 0.8333, 0.5, 0.1223], ["N", 0.0, 0.8333, 0.1223], ["N", 1.0, 0.3333, 0.1223], ["Ga", 0.1667, 0.6667, 0.1633], ["Ga", 0.3333, 1.0, 0.1633], ["Ga", 0.1667, 0.1667, 0.1633], ["Ga", 0.3333, 0.5, 0.1633], ["Ga", 0.5, 0.8333, 0.1633], ["Ga", 0.5, 0.3333, 0.1633], ["Ga", 0.6667, 0.6667, 0.1633], ["Ga", 0.8333, 1.0, 0.1633], ["Ga", 0.6667, 0.1667, 0.1633], ["Ga", 0.8333, 0.5, 0.1633], ["Ga", 0.0, 0.8333, 0.1633], ["Ga", 1.0, 0.3333, 0.1633], ["N", 0.0, 0.5, 0.1767], ["N", 0.1667, 0.8333, 0.1767], ["N", 0.0, 0.0, 0.1767], ["N", 0.1667, 0.3333, 0.1767], ["N", 0.3333, 0.6667, 0.1767], ["N", 0.3333, 0.1667, 0.1767], ["N", 0.5, 0.5, 0.1767], ["N", 0.6667, 0.8333, 0.1767], ["N", 0.5, 0.0, 0.1767], ["N", 0.6667, 0.3333, 0.1767], ["N", 0.8333, 0.6667, 0.1767], ["N", 0.8333, 0.1667, 0.1767], ["Ga", 0.0, 0.5, 0.2178], ["Ga", 0.1667, 0.8333, 0.2178], ["Ga", 0.0, 0.0, 0.2178], ["Ga", 0.1667, 0.3333, 0.2178], ["Ga", 0.3333, 0.6667, 0.2178], ["Ga", 0.3333, 0.1667, 0.2178], ["Ga", 0.5, 0.5, 0.2178], ["Ga", 0.6667, 0.8333, 0.2178], ["Ga", 0.5, 0.0, 0.2178], ["Ga", 0.6667, 0.3333, 0.2178], ["Ga", 0.8333, 0.6667, 0.2178], ["Ga", 0.8333, 0.1667, 0.2178], ["N", 0.1667, 0.6667, 0.2312], ["N", 0.3333, 1.0, 0.2312], ["N", 0.1667, 0.1667, 0.2312], ["N", 0.3333, 0.5, 0.2312], ["N", 0.5, 0.8333, 0.2312], ["N", 0.5, 0.3333, 0.2312], ["N", 0.6667, 0.6667, 0.2312], ["N", 0.8333, 1.0, 0.2312], ["N", 0.6667, 0.1667, 0.2312], ["N", 0.8333, 0.5, 0.2312], ["N", 0.0, 0.8333, 0.2312], ["N", 1.0, 0.3333, 0.2312], ["H", 0.3333, 1.0, 0.2526], ["H", 0.1667, 0.1667, 0.2526], ["H", 0.3333, 0.5, 0.2526], ["H", 0.5, 0.8333, 0.2526], ["H", 0.6667, 0.6667, 0.2526], ["H", 0.6667, 0.1667, 0.2526], ["H", 0.8333, 0.5, 0.2526], ["H", 0.0, 0.8333, 0.2526], ["H", 1.0, 0.3333, 0.2526], ["O", 0.479, 0.9855, 0.6257], ["Sc", 0.52, 0.6803, 0.6496], ["O", 0.8646, 0.0582, 0.6869], ["Lu", 0.5062, 0.159, 0.6501], ["O", 0.5216, 0.8575, 0.8655], ["O", 0.6314, 0.0435, 0.9167], ["Sc", 0.1482, 0.9902, 0.656], ["Lu", 0.839, 0.4875, 0.9407], ["O", 0.6342, 0.6279, 0.6766], ["Lu", 0.8171, 0.6639, 0.7013], ["Sc", 0.8384, 0.013, 0.6459], ["O", 0.6871, 0.8356, 0.9627], ["Lu", 0.875, 0.864, 0.9404], ["Lu", 0.0593, 0.2282, 0.7006], ["O", 0.0094, 0.4815, 0.9598], ["O", 0.809, 0.4459, 0.8981], ["O", 0.1491, 0.6392, 0.911], ["Lu", 0.5253, 0.8305, 0.9389], ["Sc", 0.3385, 0.7694, 0.8855], ["Sc", 0.3795, 0.4768, 0.8886], ["O", 0.3205, 0.153, 0.6269], ["O", 0.3854, 0.4744, 0.7315], ["O", 0.478, 0.7956, 0.6767], ["Lu", 0.5661, 0.5659, 0.7637], ["O", 0.5849, 0.6609, 0.807], ["Lu", 0.9614, 0.0668, 0.8239], ["O", 0.7902, 0.8977, 0.9033], ["O", 0.534, 0.9373, 0.8033], ["O", 0.3423, 0.6717, 0.6271], ["Sc", 0.1752, 0.189, 0.9389], ["O", 0.6744, 0.3351, 0.6264], ["Sc", 0.8429, 0.2736, 0.8306], ["O", 0.1159, 0.0457, 0.8471], ["Lu", 0.2276, 0.4985, 0.7615], ["O", 0.4036, 0.6511, 0.9104], ["O", 0.1673, 0.6722, 0.6707], ["O", 0.4995, 0.3339, 0.6701], ["O", 0.1818, 0.1671, 0.6778], ["O", 0.2672, 0.6472, 0.7295], ["O", 0.0129, 0.8128, 0.6786], ["O", 0.1766, 0.3604, 0.625], ["O", 0.3325, 0.9917, 0.6755], ["O", 0.2144, 0.3572, 0.9117], ["O", 0.9803, 0.7516, 0.8957], ["Sc", 0.6572, 0.3807, 0.8684], ["Sc", 0.8037, 0.6864, 0.8158], ["Lu", 0.0978, 0.6105, 0.8109], ["O", 0.024, 0.7559, 0.8145], ["Sc", 0.1553, 0.8536, 0.9225], ["O", 0.214, 0.71, 0.8528], ["Sc", 0.7035, 0.9965, 0.8817], ["O", 0.5714, 0.7331, 0.7405], ["Lu", 0.821, 0.4608, 0.7546], ["O", 0.0881, 0.0021, 0.9166], ["O", 0.6939, 0.5221, 0.8402], ["O", 0.1874, 0.3518, 0.9635], ["O", 0.3768, 0.5426, 0.8507], ["O", 0.9829, 0.2526, 0.8079], ["O", 0.0756, 0.0427, 0.7898], ["O", 0.9443, 0.6332, 0.7297], ["Lu", 0.0099, 0.5948, 0.877], ["Sc", 0.4787, 0.3919, 0.7089], ["O", 0.8492, 0.1233, 0.8558], ["O", 0.1201, 0.8238, 0.9616], ["Sc", 0.4232, 0.651, 0.7089], ["O", 0.772, 0.0341, 0.7518], ["O", 0.7431, 0.262, 0.7911], ["O", 0.3518, 0.1162, 0.7986], ["O", 0.8357, 0.8555, 0.839], ["Lu", 0.4587, 0.7412, 0.8257], ["O", 0.0147, 0.3579, 0.6756], ["Sc", 0.2056, 0.5155, 0.9369], ["O", 0.3487, 0.667, 0.9629], ["Sc", 0.1698, 0.5035, 0.6517], ["O", 0.8326, 0.6524, 0.6251], ["O", 0.6758, 0.1891, 0.6751], ["O", 0.3744, 0.4005, 0.7868], ["Sc", 0.6675, 0.5017, 0.6475], ["O", 0.6575, 0.4955, 0.7289], ["O", 0.6762, 0.8414, 0.6274], ["Lu", 0.1411, 0.7305, 0.7139], ["O", 0.6628, 0.3054, 0.9583], ["O", 0.8369, 0.1737, 0.6274], ["O", 0.5041, 0.5068, 0.6254], ["O", 0.9492, 0.4694, 0.8408], ["O", 0.8278, 0.2949, 0.7307], ["Sc", 0.5109, 0.1045, 0.9347], ["O", 0.491, 0.9765, 0.9642], ["Lu", 0.9614, 0.9127, 0.8769], ["Sc", 0.998, 0.6698, 0.6483], ["O", 0.2962, 0.6443, 0.7956], ["O", 0.1071, 0.2717, 0.746], ["O", 0.333, 0.167, 0.9574], ["O", 0.3355, 0.5019, 0.6739], ["O", 0.6375, 0.2169, 0.8471], ["Lu", 0.3192, 0.3268, 0.6484], ["O", 0.1637, 0.8395, 0.6279], ["O", 0.9983, 0.0484, 0.9641], ["O", 0.8172, 0.6546, 0.9592], ["O", 0.7463, 0.5685, 0.7816], ["O", 0.216, 0.9155, 0.7358], ["Lu", 0.5446, 0.129, 0.808], ["O", 0.4773, 0.3772, 0.8749], ["O", 0.0003, 0.4997, 0.6275], ["O", 0.3543, 0.9322, 0.9115], ["O", 0.0007, 0.0028, 0.6289], ["O", 0.024, 0.4828, 0.7726], ["O", 0.3929, 0.2225, 0.7329], ["Lu", 0.719, 0.1034, 0.7106], ["Sc", 0.1635, 0.9675, 0.8137], ["Lu", 0.5684, 0.8973, 0.7611], ["O", 0.5186, 0.9995, 0.7304], ["Lu", 0.9083, 0.2368, 0.7663], ["O", 0.8296, 0.5192, 0.672], ["Sc", 0.8428, 0.3324, 0.6543], ["Lu", 0.2558, 0.2021, 0.7668], ["Sc", 0.3453, 0.8323, 0.6523], ["Sc", 0.3767, 0.0477, 0.7177], ["Lu", 0.4767, 0.4581, 0.8277]]}, "definitions": "The barrier for holes is the channel's valence edge less the insulator's, and that for electrons is the insulator's conduction edge less the channel's. By our own rule, the glass's valence edge passes over one filled level for every 20 anions, which in oxides usually puts it 0.2 to 0.7 eV under the highest, and with nitrogen can put it further. Its conduction edge passes over up to as many empty levels that are spread over fewer than ten atoms.", "notes_on_the_results": {"known_limit": "Against 12 measured cases on GaN and SiC, ten of this method's conduction edges were within about 0.8 eV, as often high as low. MgO's was about 3 eV too low, and that of an oxide of Al and Ti 1.5 eV too high. So a change in the barrier for electrons between insulators was no better than predicting none. "}, "run_times": ["r²SCAN and HSE06 on the channel's crystal (4 atoms): 11 s on 16 vCPUs (Intel Xeon).", "melt, quench and vibrations of the glass with PET-MAD, 6 runs (105 atoms): 1,645 to 2,265 s each on 4 vCPUs (AMD EPYC).", "r²SCAN relaxation of the glass in the DFT code, 6 runs (105 atoms): 235 to 772 s each on 16 vCPUs (AMD EPYC, Intel Xeon).", "levels of the glass in the DFT code, once with HSE06 and twice with dielectric-dependent PBE0, 6 runs (105 atoms): 438 to 767 s each on 16 vCPUs (AMD EPYC, Intel Xeon).", "melt and quench of the insulator on the channel with PET-MAD, 10 runs (287 atoms): 771 to 1,441 s each on 16 vCPUs (AMD EPYC, Intel Xeon).", "r²SCAN relaxation of the stack in the DFT code, 10 runs (377 atoms): 451 to 711 s each on 16 vCPUs (AMD EPYC, Intel Xeon)."]}